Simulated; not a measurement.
{"material": "amorphous Sb₅₂Sn₁₂Te₃₆", "family": "selector and phase-change alloys", "design": {"base": "Sb", "second": "Sn", "second_percent": 12, "third": "Te", "third_percent": 36, "fourth": null, "fourth_percent": 0}, "nominal_atomic_percent": {"Sb": 52.0, "Sn": 12.0, "Te": 36.0}, "method": "One cell of this glass, which learned potentials quenched from the melt and DFT then relaxed. One cell's values scatter about the glass's. The melts were cooled under a load, which was chosen to bring six trial glasses near their measured densities. So fast a quench leaves more disorder than a real glass has, and the composition may really crystallise or unmix. The cells were relaxed in r²SCAN+rVV10 at one k-point, without spin, first by VASP and then more tightly by our DFT code, which moved this cell's atoms by up to 0.53 Å. The density, the neighbours, the spectrum and HSE06's levels are our DFT code's, of the cells as it left them. The moduli, the formation energy and any dielectric constant are VASP's, of the cells as VASP had left them. A cell counts as relaxed if no force is over 0.15 eV/Å. A learned potential proposes how the ions follow a strain or a field, and directions in which it slides are pinned. That can leave one cell's modulus a fifth too high. The moduli are Voigt's averages, an upper bound. Neighbours are counted within 0.4 Å of the sum of their covalent radii but not across four-membered rings, and their means are over the atoms. The mean bond length averages each kind of bond's median. The formation energy is from the elements' crystals and molecules, whose runs had their own cutoff and k-meshes, with no correction. The electrons' responses are plain r²SCAN's. The spectrum is our DFT code's, of independent electrons on a 2×2×2 mesh, with the empty bands raised by HSE06's shift. Tauc's line is fitted where α is 100,000 to 400,000 per cm. The index is at 1550 nm, from that spectrum alone. The index leaves out the defects' absorption, below the Tauc gap or under 0.25 eV in r²SCAN. A nearly gapless cell's index can be a fifth from the others'. In plain r²SCAN this cell's gap is 0.32 eV at Γ, but it has none on the spectrum's mesh, so a gap at Γ overstates its band gap.", "check_against_measurements": {"summary": "Against measurements on chalcogenide films and glasses, this method's mean error, and its root-mean-square error in a change, were: density 3% low and 4% (32 cases, and 1 with no value); Young's modulus 14% low and 20% (32 cases); index 7% high and 11% (18 cases); dielectric constant κ 4% high and 24% (8 cases, and 2 with no value); Tauc gap 22% low and 29% (27 cases). Over amorphous materials of all sorts, they were 1% high and 2% for 50 bond lengths, and 1% high and 13% for 53 coordination numbers. Between like materials the Tauc gap did no better than predicting no change. There were too few cases to judge dielectric constant κ. No formation energy or thermal conductivity was compared. The check didn't have our DFT code's relaxation, spectra and levels, so the errors with those are untested.", "properties": {"density": {"bar": "met", "least_change_taken_as_resolved": "10%"}, "Young's modulus": {"bar": "missed, with an error in a change of 20%, against a bar of 13% and 44% for predicting no change", "least_change_taken_as_resolved": "22%"}, "refractive index": {"bar": "missed, with an error in a change of 11%, against a bar of 3.5% and 22% for predicting no change", "least_change_taken_as_resolved": "13%"}, "mean bond length": {"bar": "missed, with an error in a change of 2.7% among films, against a bar of 2% and 22% for predicting no change", "least_change_taken_as_resolved": "4%"}, "mean coordination number": {"bar": "missed, with an error in a change of 13% (15% among films), against a bar of 10% and 69% for predicting no change", "least_change_taken_as_resolved": "17%"}}, "failed": {"Tauc gap, between like materials": "an error in a change of 29%, against a bar of 9% and 24% for predicting no change"}}, "atoms_in_the_cell": {"Sb": 52, "Sn": 12, "Te": 36}, "density_g_per_cm3": 6.163, "youngs_modulus_gpa": null, "mean_coordination": 3.04, "mean_bond_length_angstrom": 2.929, "formation_energy_ev_per_atom": 0.019, "refractive_index": 6.09, "bulk_modulus_gpa": null, "shear_modulus_gpa": null, "hse06_gap_between_levels_at_gamma_ev": 0.411, "failures": ["It gave no response to a field. As VASP had left it, its gap in r²SCAN is under 0.25 eV, which is too narrow for a finite field."], "structure_from_the_learned_potential": {"cubic_cell_side_angstrom": 14.816, "positions_angstrom": {"Sb": [[7.458, 0.366, 4.782], [5.259, 6.082, 2.304], [12.066, 3.638, 10.549], [2.209, 5.347, 4.12], [7.3, 12.143, 13.534], [14.497, 11.311, 5.083], [11.647, 12.57, 0.778], [3.253, 7.921, 5.907], [9.654, 0.092, 12.594], [5.536, 1.843, 3.019], [0.766, 2.141, 7.033], [8.096, 2.897, 6.122], [1.987, 14.088, 6.996], [8.111, 6.92, 5.741], [8.538, 5.165, 8.299], [3.271, 0.925, 4.528], [3.873, 10.859, 0.758], [6.578, 4.914, 0.047], [3.251, 10.044, 12.897], [10.09, 3.974, 4.218], [13.889, 5.825, 11.154], [14.685, 4.087, 0.389], [10.874, 6.635, 5.18], [0.936, 11.688, 12.501], [7.877, 3.069, 10.271], [4.299, 13.131, 9.685], [10.405, 2.544, 13.987], [3.001, 8.461, 2.058], [6.611, 9.928, 0.476], [4.902, 14.227, 6.441], [6.353, 0.778, 0.311], [14.367, 5.72, 5.228], [2.249, 9.88, 7.847], [13.588, 8.715, 14.316], [2.502, 11.687, 5.529], [13.51, 13.191, 7.497], [8.855, 13.74, 0.91], [8.257, 9.244, 7.452], [9.68, 4.526, 12.003], [5.424, 8.126, 9.963], [5.965, 4.209, 4.552], [11.439, 5.04, 8.034], [7.208, 8.014, 3.019], [8.236, 2.815, 1.104], [4.114, 2.29, 12.159], [14.063, 2.828, 4.563], [11.215, 9.413, 7.099], [13.469, 1.031, 8.715], [8.672, 7.588, 9.899], [3.557, 3.654, 6.093], [5.827, 1.664, 7.983], [1.377, 12.597, 9.54]], "Sn": [[9.196, 7.486, 13.199], [11.315, 10.75, 11.646], [8.371, 11.063, 4.882], [4.663, 12.501, 12.444], [3.054, 4.795, 9.182], [3.341, 5.956, 12.991], [7.389, 14.093, 9.323], [11.566, 14.037, 5.306], [12.354, 0.885, 1.309], [0.472, 9.797, 2.789], [10.677, 8.459, 2.749], [1.23, 14.493, 1.203]], "Te": [[8.261, 11.332, 11.063], [11.288, 11.876, 8.713], [5.046, 9.576, 4.399], [14.193, 9.563, 11.493], [5.135, 10.583, 8.506], [11.2, 11.32, 4.152], [2.67, 7.528, 10.547], [4.32, 3.065, 0.373], [12.195, 13.397, 12.855], [9.306, 6.304, 1.123], [12.503, 6.147, 13.597], [10.661, 9.948, 14.615], [0.12, 4.906, 7.906], [10.014, 0.674, 9.841], [7.04, 12.428, 2.657], [12.363, 3.773, 2.073], [11.534, 7.771, 9.54], [3.419, 1.347, 9.514], [9.844, 0.585, 3.143], [11.443, 2.479, 6.304], [5.591, 4.712, 11.047], [3.365, 13.4, 2.805], [14.413, 9.015, 6.704], [8.793, 13.372, 6.706], [14.81, 11.653, 0.633], [0.403, 0.185, 10.756], [6.234, 8.016, 13.226], [1.471, 2.877, 2.564], [13.475, 7.625, 2.402], [1.436, 7.401, 14.669], [1.301, 4.051, 11.907], [5.1, 6.545, 7.521], [14.179, 1.632, 13.967], [6.637, 0.82, 12.168], [2.926, 14.487, 13.418], [13.954, 14.626, 3.574]]}}, "structure_relaxed_by_dft": {"cubic_cell_side_angstrom": 14.93, "positions_angstrom": {"Sb": [[7.609, 0.547, 4.779], [5.342, 6.147, 2.468], [12.1, 3.67, 10.702], [1.983, 4.937, 3.915], [7.556, 12.397, 13.439], [14.523, 11.132, 5.038], [11.894, 12.395, 1.208], [3.276, 7.847, 5.833], [9.918, 0.175, 12.943], [5.137, 1.677, 2.679], [0.837, 2.184, 7.298], [8.076, 3.211, 5.997], [1.84, 14.107, 7.045], [8.225, 7.186, 5.8], [8.577, 5.405, 8.444], [3.122, 0.883, 4.556], [4.074, 11.015, 0.601], [6.102, 4.812, 0.0], [3.504, 9.987, 12.885], [10.331, 4.134, 4.396], [13.987, 5.849, 11.17], [14.809, 4.414, 0.28], [11.004, 6.782, 5.323], [1.252, 11.716, 12.511], [7.999, 3.081, 10.242], [4.419, 13.193, 9.671], [10.279, 2.751, 14.227], [3.264, 8.654, 2.082], [6.901, 10.162, 0.41], [4.765, 14.261, 6.615], [6.525, 0.33, 0.191], [14.312, 5.209, 5.169], [2.005, 9.677, 7.714], [13.803, 8.71, 14.396], [2.377, 11.67, 5.587], [13.577, 13.534, 7.347], [9.228, 13.914, 0.989], [8.431, 9.473, 7.593], [9.695, 4.548, 12.082], [5.206, 8.355, 10.012], [5.874, 3.965, 4.305], [11.473, 5.16, 8.286], [7.415, 8.073, 2.947], [7.968, 2.722, 1.03], [4.339, 2.339, 12.242], [13.971, 2.346, 5.003], [11.37, 9.683, 7.551], [13.691, 1.031, 8.931], [8.61, 7.802, 10.116], [3.628, 3.596, 6.066], [5.566, 1.756, 7.883], [1.531, 12.594, 9.668]], "Sn": [[9.416, 7.458, 13.616], [11.597, 11.097, 11.845], [8.27, 11.328, 5.018], [4.879, 12.486, 12.444], [3.104, 4.914, 9.056], [3.27, 5.924, 12.915], [7.559, 14.218, 9.537], [11.668, 14.205, 5.108], [12.353, 1.297, 1.115], [0.668, 9.839, 2.775], [10.925, 8.422, 2.821], [1.237, 14.329, 0.982]], "Te": [[8.224, 11.518, 10.798], [11.425, 12.276, 8.8], [5.017, 9.654, 4.429], [14.304, 9.811, 11.507], [4.891, 10.644, 8.373], [11.126, 11.365, 4.373], [2.536, 7.526, 10.499], [3.792, 3.286, 0.708], [12.491, 13.678, 13.507], [9.371, 6.272, 1.4], [12.76, 5.99, 13.76], [10.849, 9.962, 14.675], [0.192, 5.066, 7.923], [10.196, 0.69, 10.152], [7.247, 12.753, 2.667], [12.718, 3.989, 2.207], [11.418, 8.235, 10.132], [3.457, 1.332, 9.729], [9.92, 0.895, 3.053], [11.355, 2.705, 6.757], [5.673, 4.724, 10.999], [3.258, 13.433, 2.813], [14.533, 8.601, 6.334], [8.842, 13.754, 6.728], [0.077, 11.432, 0.516], [0.398, 14.848, 10.948], [6.547, 8.014, 13.529], [1.127, 2.413, 2.885], [13.775, 7.693, 2.336], [1.666, 7.65, 14.621], [1.209, 4.075, 11.885], [5.148, 6.61, 7.595], [14.234, 1.97, 13.967], [6.908, 0.997, 12.292], [3.266, 14.549, 13.485], [13.767, 14.243, 2.962]]}}, "structure_as_vasp_had_left_it": {"cubic_cell_side_angstrom": 14.934, "positions_angstrom": {"Sb": [[7.525, 0.26, 4.767], [5.349, 6.161, 2.284], [12.165, 3.6, 10.615], [2.196, 5.258, 4.078], [7.28, 12.351, 13.436], [14.564, 11.218, 5.105], [12.063, 12.474, 0.745], [3.108, 7.932, 5.967], [9.864, 0.187, 12.792], [5.432, 1.981, 2.93], [0.873, 2.218, 7.152], [8.084, 2.845, 6.074], [1.951, 14.233, 7.077], [8.173, 7.052, 5.661], [8.594, 5.172, 8.278], [3.283, 0.987, 4.557], [3.955, 11.01, 0.642], [6.593, 4.877, 0.044], [3.184, 10.065, 12.96], [10.175, 3.861, 4.264], [14.045, 5.77, 11.219], [14.84, 4.262, 0.364], [10.929, 6.543, 5.146], [0.924, 11.825, 12.537], [8.006, 3.091, 10.326], [4.264, 13.261, 9.867], [10.435, 2.694, 14.177], [3.189, 8.52, 2.016], [6.73, 10.087, 0.309], [4.847, 14.37, 6.557], [6.638, 0.559, 0.344], [14.482, 5.457, 5.197], [2.121, 9.932, 7.933], [13.712, 8.67, 14.431], [2.448, 11.76, 5.649], [13.711, 13.387, 7.48], [8.954, 13.728, 0.698], [8.324, 9.277, 7.519], [9.807, 4.566, 12.079], [5.419, 8.295, 9.979], [6.022, 4.255, 4.565], [11.538, 5.05, 8.14], [7.297, 8.161, 2.939], [8.292, 2.781, 1.207], [4.287, 2.36, 12.308], [14.172, 2.579, 4.683], [11.338, 9.596, 7.457], [13.668, 1.122, 8.757], [8.722, 7.589, 9.943], [3.636, 3.699, 6.147], [5.688, 1.76, 8.033], [1.277, 12.747, 9.645]], "Sn": [[9.176, 7.537, 13.345], [11.473, 10.863, 11.738], [8.336, 11.303, 5.176], [4.536, 12.638, 12.639], [3.132, 4.928, 9.108], [3.414, 5.894, 13.035], [7.314, 14.275, 9.521], [11.677, 14.139, 5.3], [12.331, 1.139, 1.221], [0.614, 9.743, 2.862], [10.924, 8.455, 2.815], [1.224, 14.63, 1.259]], "Te": [[8.237, 11.639, 10.89], [11.484, 12.116, 8.873], [4.879, 9.589, 4.434], [14.25, 9.687, 11.562], [4.946, 10.764, 8.539], [11.191, 11.262, 4.611], [2.736, 7.557, 10.634], [4.275, 3.209, 0.562], [12.499, 13.52, 13.009], [9.258, 6.493, 1.211], [12.693, 5.974, 13.73], [10.846, 10.014, 14.724], [0.209, 5.071, 7.957], [10.038, 0.733, 10.002], [7.347, 12.345, 2.629], [12.6, 3.887, 2.188], [11.54, 7.942, 9.993], [3.411, 1.391, 9.745], [9.894, 0.5, 3.113], [11.597, 2.598, 6.483], [5.659, 4.777, 11.025], [3.361, 13.558, 2.836], [14.44, 8.858, 6.654], [8.812, 13.701, 6.886], [14.879, 11.453, 0.625], [0.319, 0.192, 10.885], [6.29, 8.141, 13.204], [1.438, 2.674, 2.606], [13.735, 7.602, 2.409], [1.606, 7.682, 14.554], [1.311, 4.058, 12.034], [5.073, 6.635, 7.541], [14.248, 1.821, 14.051], [6.915, 0.984, 12.401], [2.966, 14.799, 13.532], [13.834, 14.408, 3.252]]}}, "notes_on_the_results": {"why_null": "Values of youngs_modulus_gpa, bulk_modulus_gpa and shear_modulus_gpa that aren't known to be sound are left out."}, "run_times": ["melt and quench on a learned NEP in LAMMPS, and an anneal on PET-MAD-S 1.6, 6 runs (100 atoms): 764 to 1,470 s each on 4 vCPUs (AMD EPYC, Intel Xeon).", "r²SCAN+rVV10 relaxation in our DFT code, 5 runs (100 atoms): 88 to 154 s each on 8 vCPUs (AMD EPYC).", "r²SCAN optical spectrum and HSE06 levels in our DFT code, 5 runs (100 atoms): 121 to 172 s each on 16 vCPUs (AMD EPYC)."]}